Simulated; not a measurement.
{"material": "amorphous Ge₃₉Si₁₀Te₃₁Se₂₀", "family": "selector and phase-change alloys", "design": {"base": "Ge", "second": "Si", "second_percent": 10, "third": "Se", "third_percent": 20, "fourth": "Te", "fourth_percent": 31}, "nominal_atomic_percent": {"Ge": 39.0, "Se": 20.0, "Si": 10.0, "Te": 31.0}, "method": "One cell of this glass, which learned potentials quenched from the melt and DFT then relaxed. One cell's values scatter about the glass's. The melts were cooled under a load, which was chosen to bring six trial glasses near their measured densities. So fast a quench leaves more disorder than a real glass has, and the composition may really crystallise or unmix. VASP then calculated the cells in r²SCAN+rVV10 at one k-point, without spin. A cell counts as relaxed if no force is over 0.15 eV/Å. A learned potential proposes how the ions follow a strain or a field, and directions in which it slides are pinned. That can leave one cell's modulus a fifth too high. The moduli are Voigt's averages, an upper bound. Neighbours are counted within 0.4 Å of the sum of their covalent radii but not across four-membered rings, and their means are over the atoms. The mean bond length averages each kind of bond's median. The formation energy is from the elements' crystals and molecules, whose runs had their own cutoff and k-meshes, with no correction. The electrons' responses are plain r²SCAN's. The spectrum is of independent electrons on a finer mesh, with the empty bands raised by HSE06's shift. Tauc's line is fitted where α is 100,000 to 400,000 per cm. The index is at 1550 nm, from that spectrum alone. The index leaves out the defects' absorption, below the Tauc gap or under 0.25 eV in r²SCAN. A nearly gapless cell's index can be a fifth from the others'.", "check_against_measurements": {"summary": "Against measurements on chalcogenide films and glasses, this method's mean error, and its root-mean-square error in a change, were: density 3% low and 4% (32 cases, and 1 with no value); Young's modulus 14% low and 20% (32 cases); index 7% high and 11% (18 cases); dielectric constant κ 4% high and 24% (8 cases, and 2 with no value); Tauc gap 22% low and 29% (27 cases). Over amorphous materials of all sorts, they were 1% high and 2% for 50 bond lengths, and 1% high and 13% for 53 coordination numbers. Between like materials the Tauc gap did no better than predicting no change. There were too few cases to judge dielectric constant κ. No formation energy or thermal conductivity was compared.", "properties": {"density": {"bar": "met", "least_change_taken_as_resolved": "10%"}, "Young's modulus": {"bar": "missed, with an error in a change of 20%, against a bar of 13% and 44% for predicting no change", "least_change_taken_as_resolved": "22%"}, "refractive index": {"bar": "missed, with an error in a change of 11%, against a bar of 3.5% and 22% for predicting no change", "least_change_taken_as_resolved": "13%"}, "mean bond length": {"bar": "missed, with an error in a change of 2.7% among films, against a bar of 2% and 22% for predicting no change", "least_change_taken_as_resolved": "4%"}, "mean coordination number": {"bar": "missed, with an error in a change of 13% (15% among films), against a bar of 10% and 69% for predicting no change", "least_change_taken_as_resolved": "17%"}}, "failed": {"Tauc gap, between like materials": "an error in a change of 29%, against a bar of 9% and 24% for predicting no change"}}, "atoms_in_the_cell": {"Ge": 39, "Se": 20, "Si": 10, "Te": 31}, "density_g_per_cm3": 4.842, "youngs_modulus_gpa": 26.688, "mean_coordination": 2.94, "mean_bond_length_angstrom": 2.541, "formation_energy_ev_per_atom": -0.021, "static_dielectric_constant": 18.823, "refractive_index": 3.889, "tauc_gap_ev": 0.68, "bulk_modulus_gpa": 22.12, "shear_modulus_gpa": 10.273, "electronic_dielectric_constant": 11.718, "hse06_gap_between_levels_at_gamma_ev": 0.808, "failures": [], "structure_from_the_learned_potential": {"cubic_cell_side_angstrom": 14.283, "positions_angstrom": {"Ge": [[3.912, 11.375, 0.267], [1.336, 6.815, 6.931], [11.747, 3.406, 7.893], [10.027, 5.733, 5.276], [11.844, 7.506, 13.303], [7.006, 0.558, 0.836], [14.025, 4.716, 10.099], [11.26, 14.236, 1.318], [12.876, 0.665, 4.192], [14.104, 11.572, 10.907], [7.384, 4.346, 7.384], [12.067, 3.874, 11.414], [10.86, 8.126, 1.282], [12.488, 13.447, 10.56], [1.854, 4.213, 11.235], [6.312, 11.864, 1.016], [3.011, 7.32, 0.827], [3.877, 8.782, 2.625], [7.258, 11.516, 4.413], [10.614, 13.029, 12.064], [5.611, 5.876, 6.488], [0.839, 5.889, 0.227], [2.946, 0.438, 1.624], [3.238, 11.763, 4.836], [10.272, 6.089, 2.758], [13.108, 10.378, 7.754], [13.779, 11.336, 3.982], [12.509, 2.173, 13.138], [9.887, 10.445, 0.667], [12.059, 8.589, 4.978], [0.161, 12.476, 7.775], [14.101, 6.959, 8.949], [6.057, 0.642, 6.365], [8.442, 6.798, 10.566], [11.551, 11.064, 13.218], [11.868, 5.659, 6.852], [7.305, 11.721, 7.932], [3.585, 9.827, 6.426], [3.398, 8.856, 8.838]], "Se": [[8.409, 4.904, 1.755], [1.584, 12.722, 9.709], [4.957, 5.926, 0.596], [11.21, 9.222, 11.727], [9.081, 5.6, 8.448], [13.134, 5.141, 1.455], [6.654, 2.441, 8.703], [10.666, 2.67, 9.914], [2.267, 4.284, 2.612], [7.952, 1.223, 3.041], [11.556, 2.139, 2.436], [11.835, 7.48, 8.381], [4.331, 13.787, 7.836], [8.113, 13.45, 6.541], [14.153, 7.207, 12.738], [0.497, 2.168, 4.27], [1.637, 3.785, 13.559], [3.736, 4.332, 7.037], [5.484, 3.849, 3.88], [3.042, 6.283, 11.039]], "Si": [[8.72, 3.763, 5.488], [5.562, 12.568, 9.264], [10.624, 0.702, 13.427], [13.358, 2.882, 1.046], [4.667, 3.602, 8.963], [4.415, 4.114, 1.869], [7.699, 3.458, 3.386], [8.521, 12.096, 11.358], [5.059, 5.493, 10.287], [1.17, 2.232, 2.083]], "Te": [[1.301, 13.417, 5.562], [3.533, 7.646, 4.893], [5.214, 13.234, 3.953], [14.268, 2.905, 8.247], [9.117, 10.616, 9.389], [6.854, 5.08, 11.919], [2.765, 13.425, 13.483], [14.119, 11.358, 13.501], [14.185, 0.801, 11.777], [6.802, 13.903, 11.022], [2.308, 10.903, 2.441], [5.851, 7.376, 8.807], [12.28, 13.96, 8.079], [13.67, 13.438, 1.993], [3.134, 2.137, 10.303], [0.573, 9.3, 6.042], [4.617, 10.635, 10.509], [11.563, 11.271, 5.542], [10.515, 2.055, 6.014], [7.724, 10.483, 13.269], [4.724, 2.11, 0.342], [9.197, 8.049, 4.522], [13.906, 5.621, 5.284], [8.547, 2.039, 13.441], [10.347, 5.54, 12.458], [3.278, 9.126, 13.246], [6.438, 9.51, 2.396], [6.393, 9.853, 6.345], [13.073, 8.91, 2.421], [9.574, 12.478, 2.345], [0.768, 9.208, 9.967]]}}, "structure_relaxed_by_dft": {"cubic_cell_side_angstrom": 14.368, "positions_angstrom": {"Ge": [[3.953, 11.37, 0.345], [1.259, 6.923, 7.086], [11.785, 3.47, 8.005], [9.663, 5.97, 6.069], [11.864, 7.639, 13.441], [7.146, 0.498, 0.965], [14.081, 4.785, 10.256], [11.382, 0.016, 1.281], [12.907, 0.718, 4.2], [14.198, 11.725, 10.962], [7.22, 4.182, 7.311], [12.086, 4.005, 11.556], [10.926, 8.253, 1.366], [12.606, 13.639, 10.612], [1.839, 4.238, 11.334], [6.408, 11.775, 0.976], [3.001, 7.275, 0.788], [3.862, 8.651, 2.663], [7.352, 11.415, 4.265], [10.734, 13.17, 12.103], [5.545, 5.826, 6.441], [0.837, 5.901, 0.207], [2.99, 0.44, 1.756], [3.238, 11.737, 4.878], [10.374, 6.19, 2.869], [13.011, 10.526, 7.749], [13.89, 11.49, 3.956], [12.609, 2.267, 13.237], [10.084, 10.581, 0.619], [12.439, 8.52, 4.975], [0.157, 12.531, 7.822], [14.131, 7.038, 9.145], [6.08, 0.445, 6.145], [8.339, 7.008, 10.474], [11.711, 11.207, 13.243], [11.885, 5.729, 6.991], [7.422, 11.776, 7.889], [3.821, 9.861, 6.484], [3.418, 8.966, 8.97]], "Se": [[8.583, 4.892, 1.72], [1.612, 12.86, 9.766], [4.97, 5.915, 0.537], [11.363, 9.325, 11.775], [8.965, 5.492, 8.432], [13.279, 5.183, 1.491], [6.508, 2.343, 8.684], [10.679, 2.808, 10.043], [2.333, 4.294, 2.67], [8.045, 1.311, 3.156], [11.601, 2.211, 2.439], [11.84, 7.48, 8.604], [4.398, 13.698, 7.729], [8.185, 13.393, 6.345], [14.198, 7.302, 12.889], [0.466, 2.205, 4.319], [1.714, 3.835, 13.667], [3.628, 4.363, 7.082], [5.595, 3.971, 3.891], [3.054, 6.288, 11.096]], "Si": [[8.803, 3.803, 5.537], [5.687, 12.627, 9.233], [10.733, 0.763, 13.485], [13.453, 2.905, 1.085], [4.586, 3.593, 8.982], [4.476, 4.135, 1.894], [7.832, 3.569, 3.399], [8.67, 12.174, 11.375], [5.048, 5.481, 10.3], [1.185, 2.231, 2.135]], "Te": [[1.375, 13.484, 5.59], [3.404, 7.665, 4.981], [5.245, 13.11, 3.858], [14.298, 2.966, 8.367], [9.298, 10.752, 9.356], [6.967, 5.149, 11.844], [2.886, 13.5, 13.687], [14.27, 11.427, 13.55], [14.296, 0.826, 11.96], [7.011, 14.01, 10.927], [2.313, 10.772, 2.496], [5.822, 7.381, 8.827], [12.326, 14.057, 8.115], [13.787, 13.607, 1.978], [3.097, 2.152, 10.403], [0.434, 9.391, 6.087], [4.734, 10.775, 10.58], [11.69, 11.43, 5.429], [10.568, 2.087, 6.132], [7.934, 10.465, 13.259], [4.816, 2.071, 0.459], [8.956, 7.876, 4.521], [13.883, 5.762, 5.37], [8.594, 2.005, 13.541], [10.354, 5.677, 12.602], [3.261, 9.159, 13.331], [6.424, 9.405, 2.339], [6.529, 9.817, 6.323], [13.225, 8.985, 2.378], [9.637, 12.65, 2.267], [0.728, 9.387, 9.951]]}}, "run_times": ["melt and quench on a learned NEP in LAMMPS, and an anneal on PET-MAD-S 1.6, 6 runs (100 atoms): 1,511 to 1,551 s each on 4 vCPUs (AMD EPYC).", "r²SCAN+rVV10 relaxation in VASP, 6 runs (100 atoms): 465 to 1,020 s each on 16 vCPUs (AMD EPYC, Intel Xeon).", "r²SCAN response to a field in VASP, 3 runs (100 atoms): 1,201 to 2,413 s each on 16 vCPUs (AMD EPYC, Intel Xeon).", "r²SCAN+rVV10 force constants in VASP, 3 runs (100 atoms): 588 to 713 s each on 16 vCPUs (AMD EPYC).", "r²SCAN+rVV10 elastic constants in VASP, 6 runs (100 atoms): 674 to 1,163 s each on 16 vCPUs (AMD EPYC, Intel Xeon).", "HSE06 levels in VASP, 4 runs (100 atoms): 156 to 191 s each on 16 vCPUs (AMD EPYC, Intel Xeon).", "r²SCAN optical spectrum in VASP, 4 runs (100 atoms): 417 to 704 s each on 16 vCPUs (AMD EPYC, Intel Xeon).", "r²SCAN response to a field in VASP, with no result: 6,408 s on 16 vCPUs (AMD EPYC)."]}